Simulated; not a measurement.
{"formula": "YBi2ScO6", "space_group": "R3", "property": "Pockels effect", "method": {"name": "r²SCAN perturbation theory for χ⁽²⁾, the Raman tensors, the Born charges and the vibrations at Γ, in a clamped cell at 0 K and at low optical frequency", "program": "The DFT code, with our own scripts for combining those by Veithen, Gonze and Ghosez's formula", "known_error": "In our tests on ten bulk crystals with gaps over 1.5 eV in r²SCAN, a main entry was typically 16% from the measured one and 0.6 to 1.3 times it, but three or four times off against films of AlN and GaN, and other entries were rougher."}, "notes": ["r is in Voigt's notation, with x along a and z along c. Symmetry gives the entries that aren't listed, and all change sign in the inverted crystal.", "Each largest value is over all polarisations of the light and directions of the field. The field's sense, which isn't given, is the one that makes r positive, and its parts' signs follow that.", "A field E changes the refractive index n by −n³rE/2.", "Where a cation has a lone pair, as Pb, Bi and Sn can, r²SCAN can greatly overstate the polar distortion, as it did in PbTiO₃ and Sn₂P₂S₆.", "The tests that give the known error had no compound of Bi.", "The values leave out spin–orbit coupling.", "The remaining notes are on the crystal's structure and ground state.", "With spin–orbit coupling a gap in r²SCAN is usually too narrow, so it needn't be nearer the real one than the gap without."], "values": {"largest_r_pm_per_V": 17.5, "largest_n3r_pm_per_V": 204, "largest_n3r_over_the_permittivity_along_the_field_pm_per_V": 7.33, "of_the_largest_r": {"light_polarised": "at θ = 50° from z and φ = −24° from x", "field": "at θ = 48° from z and φ = −30° from x", "electrons_part_pm_per_V": 1.63, "ions_part_pm_per_V": 15.9, "clamped_permittivity_along_the_field": 29.3, "vibrations_that_give_most": [{"frequency_cm-1": 155, "part_pm_per_V": 4.7, "kinetic_energy": "48% on O, 26% on Bi and 17% on Y"}, {"frequency_cm-1": 76, "part_pm_per_V": 4.35, "kinetic_energy": "87% on Bi"}, {"frequency_cm-1": 142, "part_pm_per_V": 2.98, "kinetic_energy": "39% on Bi, 29% on O and 24% on Y"}]}, "of_the_largest_n3r_over_the_permittivity": {"light_polarised": "at θ = 51° from z and φ = −24° from x", "field": "at θ = 31° from z and φ = −30° from x", "refractive_index": 2.269, "r_pm_per_V": 16.7, "electrons_part_pm_per_V": 1.54, "ions_part_pm_per_V": 15.2, "clamped_permittivity_along_the_field": 26.6, "vibrations_that_give_most": [{"frequency_cm-1": 155, "part_pm_per_V": 6.02, "kinetic_energy": "48% on O, 26% on Bi and 17% on Y"}, {"frequency_cm-1": 76, "part_pm_per_V": 3.03, "kinetic_energy": "87% on Bi"}]}, "r_pm_per_V": {"r33": -12.7, "r13": -11.0, "r51": -10.2, "r22": -4.77, "r41": -1.1, "r11": -0.99}, "electrons_parts_pm_per_V": {"r33": -1.07, "r13": -1.04, "r51": -1.09, "r22": -0.25, "r41": 0.0, "r11": -0.17}, "ions_parts_pm_per_V": {"r33": -11.7, "r13": -9.95, "r51": -9.13, "r22": -4.52, "r41": -1.1, "r11": -0.82}, "refractive_indices_for_light_polarised": {"across c": 2.291, "along c": 2.238}}, "structure": {"cell": {"a": 5.905, "c": 14.752}, "sites": [["Y", "3a", 0, 0, 0], ["Bi", "3a", 0, 0, 0.2152], ["Bi", "3a", 0, 0, 0.7145], ["Sc", "3a", 0, 0, 0.5038], ["O", "9b", 0.0225, 0.4264, 0.7781], ["O", "9b", 0.0486, 0.7603, 0.6078]], "relaxed_in": "r²SCAN", "starting_structure": "a calculated one from the Alexandria database"}, "ground_state": {"method": "r²SCAN", "program": "dft", "energy_above_hull_meV_per_atom": 65, "magnetic_order": "none"}, "notes_on_the_results": {"notes": ["The electrons' response keeps r²SCAN's own gap, which is about 3.9 eV on its k-mesh, though a mesh can miss the band edges. The cell is clamped, as above its acoustic resonances, so the part that a piezoelectric strain adds is left out.", "The product n³r is largest for about the same light and field as r.", "The remaining notes are on the crystal's structure and ground state.", "Without spin–orbit coupling, a wide gap in r²SCAN of an oxide of Bi is typically within about 10% of the measured edge of absorption."]}, "run_times": {"this_property": ["r²SCAN DFPT Raman tensors and χ⁽²⁾ with their ground state (10 atoms, 3×3×3 k-mesh, 4×4×4 k-mesh for the density and further k-points of its own for the field's response): 27 s on 16 vCPUs (AMD EPYC).", "r²SCAN DFPT Γ-point phonons, permittivity and Born charges with their ground state (10 atoms, 4×4×4 k-mesh, further k-points of its own for the field's response): 18 s on 16 vCPUs (AMD EPYC).", "Together these used 12 vCPU-minutes."]}}